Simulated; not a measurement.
{"formula": "Mg5In6", "space_group": "P-1", "property": "Bader charges", "method": {"name": "r²SCAN, with Bader's analysis of the density", "program": "our DFT code", "known_error": "In our tests on over 100 crystals, our DFT code's and VASP's mean charges of an element differed by 0.01 e in the median, and by about 0.3 e at most, in perchlorates, where our DFT code's match a calculation with all the electrons."}, "notes": ["Sites are numbered by element in the order of the structure's list, and are given only where an element's atoms differ by 0.05 e or more.", "A Bader charge is not an oxidation state: in a salt it's usually smaller, and in an alloy it also counts how the atoms share the space.", "Our own script averages the atoms' charges, and gives any maximum of the density on a bond between two like atoms of a non-metal or metalloid to those atoms.", "Electrons between the atoms, as in an electride, count as an atom's unless the density has a maximum there.", "The remaining notes are on the crystal's structure and ground state.", "The crystal's structure is within 0.1 Å of space group C2/m."], "values": {"mean_charges_e": {"Mg": 1.44, "In": -1.2}, "charges_of_unlike_sites_e": {"In1": -1.24, "In2": -1.24, "In3": -1.12}, "mean_basin_volumes_Å3": {"Mg": 8.2, "In": 37.1}}, "structure": {"cell": {"a": 5.42, "b": 6.35, "c": 8.278, "alpha": 112.37, "beta": 91.09, "gamma": 89.9}, "sites": [["Mg", "1a", 0, 0, 0], ["Mg", "2i", 0.3213, 0.3369, 0.674], ["Mg", "2i", 0.3337, 0.8331, 0.6667], ["In", "2i", 0.1681, 0.4184, 0.3291], ["In", "2i", 0.1685, 0.9113, 0.3294], ["In", "2i", 0.5005, 0.745, 1]], "relaxed_in": "r²SCAN", "starting_structure": "a calculated one from the Alexandria database"}, "ground_state": {"method": "r²SCAN", "program": "our DFT code", "energy_above_hull_meV_per_atom": 22, "magnetic_order": "none"}, "run_times": {"this_property": ["Our DFT code, r²SCAN single point with Bader charges (11 atoms, 350 k-points): 13 s on 16 vCPUs (AMD EPYC)."]}}